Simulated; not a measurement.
{"formula": "Mg2Sn3O8", "space_group": "P6_3mc", "property": "Raman spectrum", "method": {"name": "harmonic modes at Γ, from force constants, Born charges and Raman tensors by perturbation theory in r²SCAN, with Placzek's formula for a powder's areas at 532 nm and 300 K, off resonance", "program": "The DFT code, with our own scripts for the modes, their symmetries and their areas", "known_error": "In our tests on 40 insulators, half of 110 measured Raman lines were met within 1.4%, and nine in ten within 7%; the line of largest area was the one that is measured strongest in 8 of 10 crystals (whose spectra we took from memory), and no efficiency was set against a measured one."}, "notes": ["Strongest means of largest area. Widths aren't calculated, and a narrow line may stand taller.", "Only a few kinds of bond are examined in naming a mode's motion, so it may also stretch others.", "Stability away from Γ wasn't calculated.", "The values leave out spin–orbit coupling.", "The remaining notes are on the crystal's structure and ground state.", "The gap in r²SCAN is typically 20 to 30% too narrow, by our tests."], "caution": "Some of these results are doubtful; see the notes after them.", "structure": {"cell": {"a": 6.245, "c": 9.33}, "sites": [["Mg", "2b", "1/3", "2/3", 0], ["Mg", "2b", "1/3", "2/3", 0.3733], ["Sn", "6c", 0.1644, 0.8356, 0.6597], ["O", "2a", 0, 0, 0.0455], ["O", "2b", "1/3", "2/3", 0.7798], ["O", "6c", 0.1692, 0.8308, 0.2618], ["O", "6c", 0.4817, 0.5183, 0.5326]], "relaxed_in": "r²SCAN", "starting_structure": "a calculated one from the Materials Project"}, "values": {"lines_allowed_by_symmetry": 34, "strongest_line_cm-1": 641, "strongest_line_percent_of_area": 46, "strongest_line_efficiency_1e-9_per_cm_per_sr": 90, "total_efficiency_1e-9_per_cm_per_sr": 200, "lines": [{"frequency_cm-1": 76, "symmetry": "E2", "area_percent_of_strongest": "<1", "kinetic_energy_and_motion": "Sn 77%, O 19%"}, {"frequency_cm-1": 119, "symmetry": "E1", "area_percent_of_strongest": "<1", "kinetic_energy_and_motion": "Sn 90%"}, {"frequency_cm-1": 125, "symmetry": "E2", "area_percent_of_strongest": "<1", "kinetic_energy_and_motion": "Sn 89%"}, {"frequency_cm-1": 182, "symmetry": "E2", "area_percent_of_strongest": 14, "kinetic_energy_and_motion": "O 71%, Mg 28%"}, {"frequency_cm-1": 200, "symmetry": "E1", "area_percent_of_strongest": "<1", "kinetic_energy_and_motion": "O 44%, Sn 32%, Mg 25%"}, {"frequency_cm-1": 202, "symmetry": "E2", "area_percent_of_strongest": "<1", "kinetic_energy_and_motion": "Sn 68%, Mg 22%"}, {"frequency_cm-1": 203, "symmetry": "A1", "area_percent_of_strongest": 5, "kinetic_energy_and_motion": "Mg 55%, O 35%"}, {"frequency_cm-1": 210, "symmetry": "E1", "area_percent_of_strongest": 1, "kinetic_energy_and_motion": "O 49%, Sn 35%, Mg 17%"}, {"frequency_cm-1": 279, "symmetry": "E2", "area_percent_of_strongest": "<1", "kinetic_energy_and_motion": "Mg 47%, O 45%"}, {"frequency_cm-1": 306, "symmetry": "A1", "area_percent_of_strongest": 1, "kinetic_energy_and_motion": "Mg 54%, Sn 36%"}, {"frequency_cm-1": 306, "symmetry": "E1", "area_percent_of_strongest": "<1", "kinetic_energy_and_motion": "Mg 48%, Sn 40%"}, {"frequency_cm-1": 326, "symmetry": "E1", "area_percent_of_strongest": 2, "kinetic_energy_and_motion": "Mg 52%, O 44%; stretches Mg–O"}, {"frequency_cm-1": 326, "symmetry": "A1", "area_percent_of_strongest": 2, "kinetic_energy_and_motion": "O 45%, Mg 40%, Sn 15%"}, {"frequency_cm-1": 347, "symmetry": "E2", "area_percent_of_strongest": "<1", "kinetic_energy_and_motion": "Mg 48%, O 28%, Sn 24%; stretches Mg–O"}, {"frequency_cm-1": 379, "symmetry": "A1", "area_percent_of_strongest": 5, "kinetic_energy_and_motion": "Sn 43%, Mg 34%, O 23%"}, {"frequency_cm-1": 386, "symmetry": "E1", "area_percent_of_strongest": "<1", "kinetic_energy_and_motion": "O 90%; stretches Sn–O"}, {"frequency_cm-1": 403, "symmetry": "E2", "area_percent_of_strongest": "<1", "kinetic_energy_and_motion": "O 92%; stretches Sn–O"}, {"frequency_cm-1": 411, "symmetry": "E1", "area_percent_of_strongest": "<1", "kinetic_energy_and_motion": "O 65%, Mg 29%; stretches Mg–O and Sn–O"}, {"frequency_cm-1": 415, "symmetry": "E2", "area_percent_of_strongest": "<1", "kinetic_energy_and_motion": "O 70%, Mg 27%"}, {"frequency_cm-1": 446, "symmetry": "E1", "area_percent_of_strongest": 3, "kinetic_energy_and_motion": "O 87%; stretches Sn–O"}, {"frequency_cm-1": 456, "symmetry": "A1", "area_percent_of_strongest": 13, "kinetic_energy_and_motion": "O 86%; stretches Sn–O"}, {"frequency_cm-1": 464, "symmetry": "E2", "area_percent_of_strongest": 1, "kinetic_energy_and_motion": "O 85%; stretches Sn–O"}, {"frequency_cm-1": 487, "symmetry": "E2", "area_percent_of_strongest": "<1", "kinetic_energy_and_motion": "O 88%; stretches Sn–O and Mg–O"}, {"frequency_cm-1": 495, "symmetry": "A1", "area_percent_of_strongest": 23, "kinetic_energy_and_motion": "O 95%"}, {"frequency_cm-1": 505, "symmetry": "E1", "area_percent_of_strongest": 3, "kinetic_energy_and_motion": "O 90%; stretches Sn–O and Mg–O"}, {"frequency_cm-1": 516, "symmetry": "A1", "area_percent_of_strongest": 2, "kinetic_energy_and_motion": "O 86%; stretches Sn–O"}, {"frequency_cm-1": 544, "symmetry": "E2", "area_percent_of_strongest": "<1", "kinetic_energy_and_motion": "O 91%; stretches Sn–O"}, {"frequency_cm-1": 544, "symmetry": "E1", "area_percent_of_strongest": 2, "kinetic_energy_and_motion": "O 96%; stretches Sn–O"}, {"frequency_cm-1": 568, "symmetry": "E2", "area_percent_of_strongest": "<1", "kinetic_energy_and_motion": "O 95%; stretches Sn–O"}, {"frequency_cm-1": 573, "symmetry": "E1", "area_percent_of_strongest": 5, "kinetic_energy_and_motion": "O 93%; stretches Sn–O"}, {"frequency_cm-1": 619, "symmetry": "E1", "area_percent_of_strongest": "<1", "kinetic_energy_and_motion": "O 98%; stretches Sn–O"}, {"frequency_cm-1": 620, "symmetry": "A1", "area_percent_of_strongest": 32, "kinetic_energy_and_motion": "O 99%; stretches Sn–O and Mg–O"}, {"frequency_cm-1": 623, "symmetry": "E2", "area_percent_of_strongest": "<1", "kinetic_energy_and_motion": "O 97%; stretches Sn–O"}, {"frequency_cm-1": 641, "symmetry": "A1", "area_percent_of_strongest": 100, "kinetic_energy_and_motion": "O 99%; stretches Sn–O and Mg–O"}], "optical_modes_by_where_symmetry_allows_them": {"Raman": "13E2", "Raman and infrared": "9A1 + 12E1", "neither Raman nor infrared": "3A2 + 10B1 + 3B2"}, "mean_electronic_permittivity": 3.51}, "ground_state": {"method": "r²SCAN", "program": "dft", "energy_above_hull_meV_per_atom": 67, "magnetic_order": "none"}, "notes_on_the_results": {"notes": ["In the vibration at 641 cm⁻¹, with the largest move of an atom taken as 0.1 Å, the first-order changes of length include −0.01 to +0.11 Å for Mg–O (2.02 to 2.19 Å long, and changing most at 2.06) and −0.07 to −0.02 Å for Sn–O (2.04 to 2.14 Å long, and changing most at 2.04).", "For the three strongest lines, the sites with at least 15% of the kinetic energy are: O3 (78%) in the A1 line at 641 cm⁻¹; O4 (60%) and O2 (27%) in the A1 line at 620 cm⁻¹; O4 (36%) and O1 (34%) in the A1 line at 495 cm⁻¹. An element's sites are numbered in the structure's order.", "With a least direct gap of only 2.89 eV in r²SCAN, the Raman strengths are rough, and in our test a gap of 1.2 eV gave ZnO the wrong strongest line. They grow fast as a gap narrows, so any error in the gap shows in them, and a laser of 2.33 eV that is near the real gap, or above it, gives other strengths, by resonance.", "Polar modes are given at their transverse frequencies, with only the Raman area that is scattered within about 15 cm⁻¹ of those. Their longitudinal and oblique waves scatter at other frequencies, up to 683 cm⁻¹, and are left out of the lines, the total and the shares.", "The remaining notes are on the crystal's structure and ground state.", "Learned potentials relaxed some other structures of this formula and put them higher, and DFT didn't calculate them, so one may still be lower."]}, "run_times": {"this_property": ["r²SCAN DFPT Γ-point phonons, permittivity and Born charges with their ground state (26 atoms, 75 k-points, further k-points of its own for the field's response): 1.7 min on 16 vCPUs (AMD EPYC).", "r²SCAN DFPT Raman tensors and χ⁽²⁾ with their ground state (26 atoms, 48 k-points, further k-points of its own for the field's response): 2.3 min on 16 vCPUs (AMD EPYC).", "Together these used 63 vCPU-minutes."]}}